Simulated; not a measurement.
{"formula": "AgPO4", "space_group": "C2/c", "property": "spin–orbit splittings at the band edges", "method": {"name": "r²SCAN with spin–orbit coupling", "program": "dft", "known_error": "In our tests on 11 semiconductors with no atom heavier than tellurium, r²SCAN's split-off energies were typically 5% under the measured ones (in Carrier and Wei, arXiv:cond-mat/0403409), while its gaps are usually too narrow, and its spin splittings have had only one test against measurement (Sakano et al., arXiv:1205.3005)."}, "notes": ["The bands, and so the gap, were made self-consistent with spin–orbit coupling, with no atom moved.", "The crystal has an inversion, which with time reversal keeps every level twofold, so no band's spins are split.", "Coordinates of k are in the reciprocal axes of the conventional cell.", "The remaining notes are on the crystal's structure and ground state.", "In our tests on oxides and fluorides of Cu or Ag that is beyond divalent, the gap in r²SCAN was typically 45 to 65% narrower than HSE06's, which may itself be too wide."], "caution": "The crystal's structure or ground state is in some doubt; see the notes after the results.", "values": {"r²SCAN_gap_without_the_coupling_eV": 1.24, "r²SCAN_gap_with_the_coupling_eV": 1.25, "valence_top_at": "near k = (0.82, 0.01, −0.25)", "conduction_bottom_at": "zone-boundary point k = (1, 0, 0)", "valence_spin_splitting_meV": 0, "valence_spin_splitting_coefficient_α_eV_Å": 0, "conduction_spin_splitting_meV": 0, "conduction_spin_splitting_coefficient_α_eV_Å": 0}, "structure": {"cell": {"a": 7.785, "b": 5.652, "c": 7.56, "beta": 97.63}, "sites": [["Ag", "4c", 0.25, 0.25, 0], ["P", "4e", 0, 0.0847, 0.25], ["O", "8f", 0.0176, 0.2373, 0.0835], ["O", "8f", 0.1692, 0.0601, 0.782]], "relaxed_in": "r²SCAN", "starting_structure": "a calculated one from the Alexandria database"}, "ground_state": {"method": "r²SCAN", "program": "dft", "energy_above_hull_meV_per_atom": 47, "magnetic_order": "none"}, "notes_on_the_results": {"notes": ["Without the coupling, neither edge is a threefold level that lies clear of the other bands, so no split-off energy is given.", "The remaining notes are on the crystal's structure and ground state.", "Learned potentials relaxed some other structures of this formula and put them higher, and DFT didn't calculate them, so one may still be lower."]}, "run_times": {"this_property": ["r²SCAN+SOC single point with band energies (12 atoms, 63 k-points, with a search for the band edges over many further k-points): 12 s on 16 vCPUs (AMD EPYC)."]}}